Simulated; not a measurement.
{"formula": "Mo2TeSe2S", "space_group": "P3m1", "property": "relaxed structure and formation energy", "method": {"name": "r²SCAN+rVV10", "program": "dft", "known_error": "On layered crystals in our tests, it missed measured formation enthalpies by 0.08 eV per atom and volumes by 1.9% on average. Its competing phases and elements may have used one too. Put on one zero, their energies agreed within 0.13 meV per atom in nine of ten, but about one magnetic run in fifty ended in another state."}, "notes": ["The values with spin–orbit coupling rest on a further run, with no atom moved. All the others leave it out.", "The hull is built from a list of measured and predicted phases of these elements, in the same method. Most of those were relaxed by a learned potential and then loosely by DFT, which in a few left the potential's cell as it was.", "In our tests the cohesive energies of 22 transition metals missed by 0.4 eV per atom on average, and a compound carries its elements' errors in proportion.", "A label such as Mo1 counts that element's sites, in the structure's order."], "caution": "Some of these results are doubtful; see the notes after them.", "values": {"formation_energy_eV_per_atom": -0.659, "energy_above_hull_meV_per_atom": 43, "cohesive_energy_eV_per_atom": 4.49, "band_gap_eV": 0.0, "states_at_fermi_level_per_eV_per_atom": 0.06, "unenhanced_sommerfeld_coefficient_mJ_per_K2_per_mol_of_atoms": 0.14, "density_g_per_cm3": 6.69, "volume_Å3_per_atom": 21.09, "magnetic_order": "none", "formation_energy_with_spin_orbit_eV_per_atom": -0.655, "band_gap_with_spin_orbit_eV": 0.0, "states_at_fermi_level_with_spin_orbit_per_eV_per_atom": 0.07, "dimensions_of_bonding": 2, "is_polar": true, "nearest_neighbours_Å": {"Mo–S": 2.44, "Mo–Se": 2.53, "Mo–Te": 2.69}, "neighbours": {"Mo1": "6 S at 2.44 Å and 6 Mo at 3.32 Å [MoS₆ trigonal prism]", "Mo2 and Mo3": "6 Se at 2.53 Å and 6 Mo at 3.32 Å [MoSe₆ trigonal prism]", "Mo4": "6 Te at 2.69 Å and 6 Mo at 3.32 Å [MoTe₆ trigonal prism]", "Te1 and Te2": "3 Mo at 2.69 Å", "Se1, Se2, Se3 and Se4": "3 Mo at 2.53 Å", "S1 and S2": "3 Mo at 2.44 Å"}, "lowest_mixture_of_other_formulas": [{"formula": "Mo3Se4S2", "space_group": "Cmcm", "share_of_atoms": 0.75, "formation_energy_eV_per_atom": -0.834, "structure_is_from": "our own calculations"}, {"formula": "MoTe2", "space_group": "P6_3/mmc", "share_of_atoms": 0.25, "formation_energy_eV_per_atom": -0.306, "structure_is_from": "the Materials Project"}], "energy_above_that_mixture_meV_per_atom": 43}, "structure": {"cell": {"a": 3.324, "c": 26.439}, "sites": [["Mo", "1a", 0, 0, 0], ["Mo", "1a", 0, 0, 0.4855], ["Mo", "1b", "1/3", "2/3", 0.2386], ["Mo", "1b", "1/3", "2/3", 0.7473], ["Te", "1a", 0, 0, 0.6761], ["Te", "1a", 0, 0, 0.8185], ["Se", "1a", 0, 0, 0.1761], ["Se", "1a", 0, 0, 0.301], ["Se", "1b", "1/3", "2/3", 0.423], ["Se", "1b", "1/3", "2/3", 0.548], ["S", "1b", "1/3", "2/3", 0.0571], ["S", "1b", "1/3", "2/3", 0.9429]], "relaxed_in": "r²SCAN+rVV10", "before_relaxation": {"source": "a calculated one from the Alexandria database", "space_group": "P3m1", "cell": {"a": 3.343, "c": 29.745}, "sites": [["Mo", "1a", 0, 0, 0], ["Mo", "1a", 0, 0, 0.4978], ["Mo", "1b", "1/3", "2/3", 0.2419], ["Mo", "1b", "1/3", "2/3", 0.7521], ["Te", "1a", 0, 0, 0.6883], ["Te", "1a", 0, 0, 0.816], ["Se", "1a", 0, 0, 0.1858], ["Se", "1a", 0, 0, 0.2979], ["Se", "1b", "1/3", "2/3", 0.4418], ["Se", "1b", "1/3", "2/3", 0.5539], ["S", "1b", "1/3", "2/3", 0.051], ["S", "1b", "1/3", "2/3", 0.949]]}}, "notes_on_the_results": {"notes": ["DFT reaches this structure both by itself and after a learned potential has taken the relaxation's first steps. No distortion of lower symmetry was looked for, except any that an order of spins or orbitals brings, so the crystal may be unstable against one.", "The states at the Fermi level are averaged over about 0.1 eV. Its bands overlap so little that this average may be what gives it most of them, so they and the Sommerfeld coefficient are only rough.", "The crystal's relaxation moved far from the starting structure.", "Through its 6 S, Mo1 shares edges with 6 Mo. Through their 6 Se, Mo2 and Mo3 each share edges with 6 Mo. Through its 6 Te, Mo4 shares edges with 6 Mo.", "The strongest bonds, judged by their lengths, form layers, and the shortest contact between those is Se–S at 3.69 Å.", "The formation energy is relative to bcc Mo, trigonal Te, trigonal Se and orthorhombic S₈.", "Another structure of this formula, one from the Materials Project in space group P-6m2, is level with the crystal, and has nearly the same volume.", "No lower state came from starting with parallel spins.", "It has no gap, as the valence and conduction bands overlap, by at least 0.06 eV.", "With spin–orbit coupling it has no gap, as the valence and conduction bands overlap by at least 0.02 eV. Without it there is none, as they overlap by at least 0.06 eV. The two overlaps come from different k-points, so a change in them needn't all be the coupling's.", "Its bands, in r²SCAN+rVV10, touch or overlap only slightly, and that functional can close a real gap."]}, "run_times": {"relaxation_and_ground_state": ["The learned potential PET-MAD, first guess at the structure, which DFT may not use (12 atoms): 22 s on 4 vCPUs (AMD EPYC).", "r²SCAN+rVV10 single point, 4 runs (12 atoms): from 17 s (144 k-points, light settings) to 34 s (288 k-points) on 4 vCPUs (AMD EPYC), summing to 1.8 min.", "r²SCAN+rVV10 single point, 2 runs (12 atoms, 144 k-points, spin-polarised, light settings): 9 to 10 s each on 16 vCPUs (AMD EPYC).", "r²SCAN+rVV10 relaxation, 3 runs (12 atoms): from 15 s (441 k-points, 2 steps) to 23 s (225 k-points, 6 steps) on 16 vCPUs (AMD EPYC), summing to 55 s.", "r²SCAN+rVV10 relaxation, 2 runs (12 atoms, 49 k-points): 22 s (4 steps) and 31 s (6 steps) on 4 vCPUs (AMD EPYC).", "r²SCAN+rVV10 single point with band energies, 3 runs (12 atoms, 225 k-points): from 13 s (bands at 39 k-points) to 45 s (bands at 387 k-points) on 16 vCPUs (AMD EPYC), summing to 83 s.", "r²SCAN+rVV10 single point with band energies (12 atoms, 225 k-points, bands at 11 k-points): 29 s on 4 vCPUs (AMD EPYC).", "r²SCAN+rVV10 single point with density of states (12 atoms, 144 k-points, 1,152-point k-mesh for the density of states): 16 s on 16 vCPUs (AMD EPYC).", "r²SCAN+rVV10+SOC single point with density of states (12 atoms, 144 k-points, 1,152-point k-mesh for the density of states): 90 s on 16 vCPUs (AMD EPYC).", "r²SCAN+rVV10+SOC single point with band energies (12 atoms, 144 k-points, bands at 10 k-points): 28 s on 16 vCPUs (AMD EPYC).", "Together these used 92 vCPU-minutes."]}}